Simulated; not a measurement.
{"reaction": "[Pt(C₃H₄N₂)(H₂O)₃]²⁺ + C₃H₄N₂ ⇌ [Pt(C₃H₄N₂)₂(H₂O)₂]²⁺ + H₂O", "what": "Binding of C₃H₄N₂, to give Pt(II) with 2 × pyrazole, at a net charge of +2", "ligand": {"name": "pyrazole", "as_a_neutral_molecule": "C₃H₄N₂", "SMILES_without_its_movable_protons,_and_with_its_donors_numbered": "c1cc[n-:1][n:2]1"}, "about": "An equilibrium in water at 25 °C and infinite dilution, of the sort that decides what wet etches, cleans and polishes dissolve and keep in solution. A complex here has one central atom, and is given in its lowest form found, with whatever number of bound waters that has. Ions and ligands are crossed to fill series, so many of these species would really precipitate, polymerise or react further, or form too slowly to be seen, and none of that is considered.", "series": ["Binding of C₃H₄N₂, to give M(II) with 2 × pyrazole, at a net charge of +2", "Binding of L, with a charge of 0, to give Pt(II) with 2 × L, at a net charge of +2", "Binding of C₃H₄N₂, to give Pt(II) with n × pyrazole, at a net charge of +2"], "method": {"solvent": "There are two models of the water, both inside a continuum. The fuller one gives each solute 12 explicit outer waters, beyond any that are bound to its centre. The other has no outer waters. The continuum has no hydrogen bonds, and hydrates small or highly charged ions too weakly, so without outer waters a reaction that neutralises charge is often too favourable by many powers of ten.", "structures": "The learned potential OrbMol-v2, with a cheap continuum and corrections from DFT, searched the number of bound waters, the donors, the protons' places, the shape and the conformation. The lowest forms were then relaxed in B3LYP-D4 by PySCF, in C-PCM water with SMD's radii, with def2-SVP on H to F, def2-TZVP on heavier atoms (less the main groups' f functions), and diffuse functions on N, chalcogens and halogens. They were ranked by their free energy in ωB97M-V, the main method, less 8 kJ/mol for each bound water, which is our estimate of its gain from outer waters. The lowest was given outer waters, as were any close second and any likely form with one or two more bound waters, which may last only among outer ones. The lowest of those was then taken, by that method and the potential's vibrations, or by DFT's own where those were in doubt. It's used in every method. The model with no outer waters uses the form from which that cluster was begun, which needn't be its own lowest. Except under its clusters, a species is described below as it is with no outer waters.", "outer_waters": "The learned potential searched about 250 arrangements of the outer waters on that form, and B3LYP-D4 relaxed the whole of the likeliest cluster in which the solute keeps its protons and ligands. Its vibrations are from one-sided differences of DFT's forces, less the potential's estimate of their anharmonic error. A solute X has the chemical potential of X(H₂O)₁₂, less that of (H₂O)₁₂ at a twelfth of the liquid's concentration. One minimum so stands for the liquid's many arrangements. Bound waters may come off as it relaxes, which leaves more than 12 outer ones, and those further ones are subtracted at water's own chemical potential. The solute's conformation isn't searched again among the waters, so it may keep an inner hydrogen bond that they would really open. A free ligand, or an ion with only water's ligands, usually has the mean of two or three independent searches. Any CCSD(T) value with outer waters is ωB97M-V's, plus what CCSD(T) changes in the reaction without them, in which each proton is for this counted as H₃O⁺ less H₂O. There is none if a species has another form among the waters.", "free_energies": "All methods share the terms for nuclear motion: a rigid rotor with B3LYP-D4's unscaled harmonic vibrations, from differences of its forces, with Grimme's free-rotor entropy for modes under about 100 cm⁻¹. Small imaginary wavenumbers, which waters' nearly free turns often give, count as real. The terms include the spin's multiplicity and the symmetry number, which for a complex and its clusters is that of its donors on the nearest ideal polyhedron, halved if it's chiral and its ligand isn't. A linear complex has the whole molecule's, if that is larger. Other forms, conformers and orbital degeneracy aren't counted. Solutes are at 1 mol/L, and water is the pure liquid.", "energies": "Final energies are single points by PySCF, in the def2-TZVPD basis with density fitting, in SMD's continuum of water at 25 °C, with SMD18's radii for Br and I and at least 2 Å for each metal. Elements past Kr have def2's scalar-relativistic core potentials, and there is no other relativity, no spin–orbit coupling and no counterpoise correction. The second continuum is C-PCM, with 1.2 times the van der Waals radii (1.32 Å for H, and at least 2.4 Å for metals) and no surface tensions. The values in a vacuum are on the same structures. There most ions with two or more negative charges don't bind their last electrons, which only the basis holds in. CCSD(T) is a composite estimate of its basis limit in a vacuum, with ωB97M-V's solvation energy added: Hartree–Fock in quadruple zeta, MP2's correlation extrapolated from triple and quadruple zeta (both by PySCF), and Psi4's DLPNO-CCSD(T) less its local MP2 in triple zeta, with its normal cut-offs, but for a tight one on pairs and looser ones on triples. The bases are jun-cc-pV(n+d)Z for H, B to F and Al to Cl, cc-pwCVnZ for the d block, and aug-cc-pwCVnZ less its highest diffuse shell for the heavier p block, with core potentials from Cu on. The d block's outer cores and the heavier p block's d shells are correlated, and other cores are frozen. On 14 small reactions of ours, the local approximation was 0.014 eV (0.6% of their mean size) from canonical CCSD(T) on average, and at most 0.04 eV (3%), and bound every complex a little too weakly.", "water": "With outer waters, a water molecule's chemical potential is the step from (H₂O)₁₂ to (H₂O)₁₃, by the means of about 16 searches of each. Without them, it's that of one molecule in the continuum, at 55.34 mol/L.", "properties": "Charges, spins and Wiberg's bond orders are of ωB97M-V's orbitals in SMD, in intrinsic atomic orbitals that are built on the free atoms' Hartree–Fock orbitals. The frontier levels are that calculation's too, where the lowest empty one is often a diffuse state, and the dipole is about the centre of mass.", "tests": "Of 464 species that were searched again with twice the starts, 13 came out over 14 kJ/mol lower with outer waters, which is 2.5 powers of ten in a constant, and 13 as much higher. The largest fall was 25 kJ/mol. Of 925 searches of outer waters on ions that had several, 1 ended over 25 kJ/mol above their middle one, or the lower of two. Such a stray is left out, but wouldn't be noticed in a complex with a ligand, which nearly always has only one. In 189 reactions with no outer waters, ωB97M-V/def2-QZVPPD was 2.9 kJ/mol from the main method on average (4.2% of their free energies' mean size). In 189 reactions with no outer waters, ωB97M-V by Psi4 was 0.9 kJ/mol from the main method on average (1.3% of their free energies' mean size).", "runs": "The runs below include those on rival forms, whose warnings needn't apply to the forms that are used."}, "results": [{"model": "with 12 outer waters", "equation": "[Pt(C₃H₄N₂)(H₂O)₃]²⁺ + C₃H₄N₂ ⇌ [Pt(C₃H₄N₂)₂(H₂O)₂]²⁺ + H₂O", "known_error": "Against 553 binding constants that were measured, or follow from measured constants, ωB97M-V's values with 12 outer waters were 2.5 powers of ten off on average (50% of their mean size), with a mean error of +1.8. The other methods' average misses were: PBE0-D3(BJ) 3.3, r²SCAN-D4 2.9, CCSD(T) 2.5 (on 131). Between like-charged cases that differ only in the ion or the ligand, the 2741 changes were off by 67% of their measured mean size, and 92% of the 1754 of a power of ten or more had the right sign. Within one oxidation state, the 2708 changes were off by 67% of their measured mean size, and 92% of the 1736 of a power of ten or more had the right sign. The check of ωB97M-V, whose marks were 2 powers of ten, 50% and 85%, was missed. For the 270 with a ligand that we class, like this one, as binding by one donor, the mean error was +0.3, with a standard deviation of 1.9. For the 78 with this case's charges, the mean error was +2.4, with a standard deviation of 1.8. Too few have this ion or this ligand to give an error for those.", "scatter": "Independent searches of one solute's outer waters scatter by about 6 kJ/mol, which here is a standard deviation of about 1.5 in the value.", "log₁₀ K of binding": {"ωB97M-V": 12.0, "PBE0-D3(BJ)": 11.6, "r²SCAN-D4": 12.4, "CCSD(T)": 13.1}, "agreement": "The 4 methods agree in sign, and span 1.5, or 12% of ωB97M-V's value. They share the structures and the model of the water, whose errors aren't in that spread."}, {"model": "with no outer waters", "equation": "[Pt(C₃H₄N₂)(H₂O)₃]²⁺ + C₃H₄N₂ ⇌ [Pt(C₃H₄N₂)₂(H₂O)₂]²⁺ + H₂O", "known_error": "Against 553 binding constants that were measured, or follow from measured constants, ωB97M-V's values with no outer waters were 9.3 powers of ten off on average (185% of their mean size), with a mean error of +9.3. The other methods' average misses were: PBE0-D3(BJ) 10.0, r²SCAN-D4 10.1, LC-ωPBE-D3(BJ) 10.4, CCSD(T) 9.1 (on 188). Between like-charged cases that differ only in the ion or the ligand, the 2741 changes were off by 121% of their measured mean size, and 93% of the 1754 of a power of ten or more had the right sign. Within one oxidation state, the 2708 changes were off by 120% of their measured mean size, and 93% of the 1736 of a power of ten or more had the right sign. The check of ωB97M-V, whose marks were 2 powers of ten, 50% and 85%, was missed. For the 270 with a ligand that we class, like this one, as binding by one donor, the mean error was +6.9, with a standard deviation of 5.1. For the 78 with this case's charges, the mean error was +4.3, with a standard deviation of 3.5. Too few have this ion or this ligand to give an error for those.", "log₁₀ K of binding": {"ωB97M-V": 12.5, "PBE0-D3(BJ)": 14.0, "r²SCAN-D4": 13.8, "LC-ωPBE-D3(BJ)": 14.2, "CCSD(T)": 13.6}, "agreement": "The 5 methods agree in sign, and span 1.7, or 14% of ωB97M-V's value. They share the structures and the model of the water, whose errors aren't in that spread.", "in_another_continuum": {"ωB97M-V in C-PCM": 14.2}}], "free_energy's_parts_kJ_per_mol": {"ωB97M-V energy in a vacuum": -172.6, "ωB97M-V SMD solvation": 87.2, "B3LYP-D4 nuclear motion, with spin and symmetry": 14.2, "total with no outer waters": -71.3, "ωB97M-V change to the model with outer waters": 2.6, "total with 12 outer waters": -68.7}, "species": [{"species": "[Pt(C₃H₄N₂)(H₂O)₃]²⁺", "spin": "singlet", "spins_tried": ["singlet"], "coordination_number": 4, "shape": "square planar", "opposite_each_other": ["H₂O and H₂O", "H₂O and ring N of C₃H₄N₂"], "bonds_to_the_centre": [{"donor": "ring N of C₃H₄N₂", "B3LYP-D4_lengths_Å": [1.989], "ωB97M-V_bond_orders": [0.52]}, {"donor": "H₂O", "B3LYP-D4_lengths_Å": [2.043, 2.043, 2.074], "ωB97M-V_bond_orders": [0.37, 0.37, 0.31]}], "ωB97M-V_charges_e": {"Pt": 0.93, "C₃H₄N₂": 0.34, "H₂O, on average": 0.24}, "the_ligands'_movable_protons_are_on": {"ring N": 1}, "most_positive_proton": {"on": "O", "ωB97M-V_charge_e": 0.461, "B3LYP-D4_bond_length_Å": 0.976}, "ωB97M-V_levels_eV": {"highest filled": -9.772, "lowest empty": 0.22}, "ωB97M-V_dipole_D": 7.11, "ωB97M-V_SMD_solvation_energy_kJ_per_mol": -878.0, "CCSD_T1_diagnostic": 0.0147, "B3LYP-D4_zero_point_energy_kJ_per_mol": 397.6, "symmetry_number": 2, "searched": {"relaxations by the learned potential": 352, "constitutions ranked by DFT": 8, "forms that DFT began to relax": 5}, "its_clusters_with_outer_waters": [{"hydrogen_bonds_given_to_the_outer_waters": 6, "hydrogen_bonds_taken_from_them": 1, "ωB97M-V_charge_on_them_e": 0.61, "B3LYP-D4_bonds_to_the_centre_Å": {"ring N of C₃H₄N₂": [1.997], "H₂O": [2.037, 2.038, 2.06]}, "ωB97M-V_chemical_potential_less_that_with_no_outer_waters_kJ_per_mol": -57.5}]}, {"species": "C₃H₄N₂", "spin": "singlet", "the_ligands'_movable_protons_are_on": {"ring N": 1}, "most_positive_proton": {"on": "N", "ωB97M-V_charge_e": 0.366, "B3LYP-D4_bond_length_Å": 1.018}, "ωB97M-V_most_negative_donor's_charge_e": -0.34, "ωB97M-V_levels_eV": {"highest filled": -9.419, "lowest empty": 1.356}, "ωB97M-V_dipole_D": 3.29, "ωB97M-V_SMD_solvation_energy_kJ_per_mol": -28.4, "CCSD_T1_diagnostic": 0.012, "B3LYP-D4_zero_point_energy_kJ_per_mol": 186.8, "symmetry_number": 1, "searched": {"relaxations by the learned potential": 132, "constitutions ranked by DFT": 1, "forms that DFT began to relax": 1}, "its_clusters_with_outer_waters": [{"hydrogen_bonds_given_to_the_outer_waters": 1, "hydrogen_bonds_taken_from_them": 2, "ωB97M-V_charge_on_them_e": -0.06, "ωB97M-V_chemical_potential_less_that_with_no_outer_waters_kJ_per_mol": 16.0}, {"hydrogen_bonds_given_to_the_outer_waters": 1, "hydrogen_bonds_taken_from_them": 2, "ωB97M-V_charge_on_them_e": -0.07, "ωB97M-V_chemical_potential_less_that_with_no_outer_waters_kJ_per_mol": 16.1}, {"hydrogen_bonds_given_to_the_outer_waters": 1, "hydrogen_bonds_taken_from_them": 2, "ωB97M-V_charge_on_them_e": -0.06, "ωB97M-V_chemical_potential_less_that_with_no_outer_waters_kJ_per_mol": 13.5}]}, {"species": "[Pt(C₃H₄N₂)₂(H₂O)₂]²⁺", "spin": "singlet", "spins_tried": ["singlet"], "coordination_number": 4, "shape": "square planar", "opposite_each_other": ["H₂O and ring N of C₃H₄N₂", "H₂O and ring N of C₃H₄N₂"], "bonds_to_the_centre": [{"donor": "ring N of C₃H₄N₂", "B3LYP-D4_lengths_Å": [1.987, 1.987], "ωB97M-V_bond_orders": [0.51, 0.51]}, {"donor": "H₂O", "B3LYP-D4_lengths_Å": [2.079, 2.08], "ωB97M-V_bond_orders": [0.3, 0.3]}], "ωB97M-V_charges_e": {"Pt": 0.88, "C₃H₄N₂, on average": 0.34, "H₂O, on average": 0.22}, "the_ligands'_movable_protons_are_on": {"ring N": 2}, "most_positive_proton": {"on": "O", "ωB97M-V_charge_e": 0.456, "B3LYP-D4_bond_length_Å": 0.975}, "ωB97M-V_levels_eV": {"highest filled": -9.668, "lowest empty": 0.388}, "ωB97M-V_dipole_D": 7.3, "ωB97M-V_SMD_solvation_energy_kJ_per_mol": -788.4, "CCSD_T1_diagnostic": 0.0152, "B3LYP-D4_zero_point_energy_kJ_per_mol": 522.0, "symmetry_number": 2, "searched": {"relaxations by the learned potential": 220, "constitutions ranked by DFT": 5, "forms that DFT began to relax": 8}, "B3LYP-D4_harmonic_wavenumbers_cm⁻¹": "6 37 45 62 88 92 106 132 180 225 230 263 278 299 314 447 452 547 566 605 624 624 628 661 664 776 777 794 809 893 894 918 918 937 938 968 971 1060 1062 1084 1086 1141 1146 1214 1217 1298 1302 1405 1409 1453 1454 1524 1527 1568 1569 1589 1595 3270 3270 3279 3279 3287 3288 3591 3594 3700 3701 3769 3770", "B3LYP-D4_atoms_Å": "Pt 0.000 0.000 0.000; C 0.703 -2.931 2.812; C 0.070 -2.037 3.669; C -0.257 -0.929 2.874; N 0.155 -1.147 1.615; N 0.735 -2.363 1.592; H 1.129 -3.918 2.976; H -0.130 -2.168 4.729; H -0.760 -0.001 3.134; C 0.467 3.662 1.832; C 1.590 3.062 2.391; C 1.610 1.758 1.873; N 0.561 1.588 1.053; N -0.123 2.748 1.039; H 0.046 4.659 1.939; H 2.303 3.508 3.079; H 2.312 0.945 2.042; O -0.542 -1.679 -1.100; O -0.208 1.230 -1.664; H -1.503 -1.841 -1.088; H -0.857 0.900 -2.312; H -0.289 -1.625 -2.039; H 0.625 1.351 -2.155; H -0.969 2.845 0.478; H 1.123 -2.737 0.727", "its_clusters_with_outer_waters": [{"hydrogen_bonds_given_to_the_outer_waters": 6, "hydrogen_bonds_taken_from_them": 0, "ωB97M-V_charge_on_them_e": 0.52, "B3LYP-D4_bonds_to_the_centre_Å": {"ring N of C₃H₄N₂": [1.995, 2.0], "H₂O": [2.047, 2.054]}, "ωB97M-V_chemical_potential_less_that_with_no_outer_waters_kJ_per_mol": -48.8}], "the_first_cluster's_B3LYP-D4_atoms_Å": "Pt 0.000 0.000 0.000; C 0.442 -2.804 3.009; C -0.177 -1.829 3.784; C -0.385 -0.750 2.913; N 0.083 -1.063 1.692; N 0.578 -2.312 1.764; H 0.798 -3.804 3.250; H -0.445 -1.889 4.836; H -0.844 0.218 3.096; C -0.638 3.669 1.735; C 0.623 3.478 2.294; C 1.052 2.230 1.815; N 0.105 1.713 1.018; N -0.913 2.592 0.977; H -1.352 4.485 1.821; H 1.160 4.150 2.957; H 1.975 1.684 1.995; O -0.195 -1.747 -1.048; O -0.201 1.124 -1.708; H -1.176 -1.893 -1.237; H -1.016 0.811 -2.202; H 0.254 -1.785 -1.943; H 0.558 1.096 -2.360; H -1.763 2.370 0.424; H 1.018 -2.784 0.951; O 3.271 -0.951 -3.164; H 3.363 -1.070 -2.179; H 4.138 -1.136 -3.556; O -3.596 -0.807 0.742; H -2.903 -0.911 1.412; H -3.449 0.092 0.368; O 0.405 -4.595 -2.320; H 0.740 -5.344 -2.835; H 0.543 -3.797 -2.885; O -2.327 -4.778 -1.774; H -1.355 -4.756 -1.946; H -2.426 -5.285 -0.955; O -0.454 -0.174 -4.934; H -0.485 -0.129 -5.901; H 0.275 0.426 -4.654; O 1.973 -3.755 -0.204; H 1.443 -4.126 -0.952; H 2.497 -4.490 0.147; O -2.362 0.263 -2.972; H -1.865 0.102 -3.806; H -2.539 -0.628 -2.595; O -2.733 -2.092 -1.525; H -3.133 -1.793 -0.673; H -2.752 -3.080 -1.561; O 1.616 1.126 -3.625; H 2.057 1.972 -3.793; H 2.331 0.451 -3.504; O 3.210 -1.285 -0.496; H 2.811 -2.183 -0.411; H 2.489 -0.683 -0.236; O 0.826 -2.151 -3.453; H 0.325 -1.586 -4.083; H 1.752 -1.814 -3.470; O -3.166 1.673 -0.502; H -2.986 1.399 -1.423; H -3.957 2.233 -0.550"}], "run_times": ["a search by a learned potential (OrbMol-v2, with a cheap continuum), with single points and forces by B3LYP-D4 in C-PCM water in PySCF, 2 runs (19 atoms): 285 to 319 s each on 8 vCPUs (AMD EPYC).", "relaxation of the likeliest forms by B3LYP-D4 in C-PCM water, in PySCF, 2 runs (19 to 28 atoms): 271 to 892 s each on 8 vCPUs (AMD EPYC, Intel Xeon).", "a search by a learned potential (OrbMol-v2, with a cheap continuum), with single points by B3LYP-D4 in C-PCM water in PySCF, 2 runs (3 to 9 atoms): 18 to 88 s each on 8 vCPUs (AMD EPYC).", "relaxation of the likeliest forms by B3LYP-D4 in C-PCM water, in PySCF, 2 runs (3 to 9 atoms): 17 to 26 s each on 4 vCPUs (AMD EPYC).", "vibrations by B3LYP-D4 in C-PCM water, in PySCF, 2 runs (3 to 9 atoms): 5 to 80 s each on 4 vCPUs (AMD EPYC, Intel Xeon).", "def2-TZVPD single points in PySCF, in four functionals in SMD water, and in ωB97M-V also in C-PCM and a vacuum, 7 runs (3 to 25 atoms): 11 to 1,352 s each on 4 vCPUs (AMD EPYC, Intel Xeon).", "vibrations by B3LYP-D4 in C-PCM water, in PySCF, 2 runs (19 to 25 atoms): 288 to 758 s each on 16 vCPUs (AMD EPYC).", "a search of outer waters by a learned potential (OrbMol-v2, with a cheap continuum), 5 runs (45 to 61 atoms): 779 to 1,798 s each on 32 vCPUs (AMD EPYC).", "relaxation with outer waters by B3LYP-D4 in C-PCM water, in PySCF, 5 runs (45 to 61 atoms): 387 to 1,614 s each on 16 vCPUs (AMD EPYC).", "vibrations with outer waters by B3LYP-D4 in C-PCM water, in PySCF, 8 runs (45 to 61 atoms): 1,292 to 3,020 s each on 32 vCPUs (AMD EPYC, Intel Xeon).", "def2-TZVPD single points in PySCF, in three functionals in SMD water, 4 runs (45 to 55 atoms): 629 to 1,254 s each on 16 vCPUs (AMD EPYC, Intel Xeon).", "a search by a learned potential (OrbMol-v2, with a cheap continuum), with single points and forces by B3LYP-D4 in C-PCM water in PySCF (28 atoms): 372 s on 16 vCPUs (AMD EPYC).", "def2-TZVPD single points in PySCF, in three functionals in SMD water (61 atoms): 1,085 s on 32 vCPUs (AMD EPYC)."]}